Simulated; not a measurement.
{"formula": "Gd2HfO5", "space_group": "Pnma", "property": "refractive index and optical absorption", "method": {"name": "r²SCAN by independent particles, moved to HSE06's gap, without excitons, local fields, phonons or spin–orbit coupling", "program": "dft", "known_error": "We have no test on magnets, and in our tests on 54 other crystals with direct gaps over 1.2 eV, it missed the refractive index measured below the gap by 3% on average."}, "notes": ["In a magnet one shift for all transitions is crude, and those within an ion's own shell, which colour many such crystals, are missing. r²SCAN misplaces the f levels of Gd, so the transitions from or to them are unreliable.", "The remaining notes are on the crystal's structure and ground state.", "The gap in r²SCAN is typically 20 to 30% too narrow, by our tests.", "r²SCAN can choose the wrong magnetic order, or give one to a crystal that really has none."], "caution": "The crystal's structure or ground state is in some doubt; see the notes after the results.", "structure": {"cell": {"a": 10.725, "b": 3.777, "c": 11.619}, "sites": [["Gd", "4c", 0.1239, 0.25, 0.2257], ["Gd", "4c", 0.131, 0.25, 0.5606], ["Hf", "4c", 0.1657, 0.25, 0.8884], ["O", "4c", 0.2325, 0.25, 0.0522], ["O", "4c", 0.2472, 0.25, 0.7331], ["O", "4c", 0.2635, 0.25, 0.3905], ["O", "4c", 0.4902, 0.25, 0.6509], ["O", "4c", 0.4988, 0.25, 0.1049]], "relaxed_in": "r²SCAN", "starting_structure": "a calculated one from the Alexandria database"}, "values": {"refractive_index_at_long_wavelengths": 1.96, "electronic_permittivity": 3.86, "refractive_index_at_589_nm": 2.0, "birefringence_at_long_wavelengths": 0.001, "birefringence_at_589_nm": 0.001, "abbe_number": 44, "onset_of_direct_absorption_at_1_per_μm_eV": 5.7, "onset_above_band_gap_eV": 0.27, "onset_of_direct_absorption_at_10_per_μm_eV": 6.08, "direct_absorption_at_589_nm_per_μm": 0, "efficiency_of_an_ideal_solar_cell_0.5_μm_thick_by_direct_absorption_percent": 0.0}, "ground_state": {"method": "r²SCAN", "program": "dft", "energy_above_hull_meV_per_atom": 49, "magnetic_order": "antiferromagnetic", "kind_of_order_is_decided_in_this_method": false}, "notes_on_the_results": {"notes": ["Every transition is moved up by 1.09 eV, which makes the least direct gap 5.47 eV, as in HSE06. The band gap in HSE06 is 5.43 eV, and without phonons nothing is absorbed between the two.", "The transition across r²SCAN's least direct gap, at Γ, is weak: its Kane energy 2|p|²/m is 0.02 eV, as a mean over polarisations (0.07 along a, 0.00 along b and 0.00 along c). The first transition at that point whose mean Kane energy is 1 eV or more lies 0.21 eV higher.", "Some polarisation reaches 1 per μm at 5.69 eV, and at 5.78 eV all of them do, a spread of 0.09 eV. By axis, it is first reached at 5.69 eV along a, 5.69 eV along b and 5.78 eV along c.", "Up to 12 eV, the mean ε₂, smoothed, has a peak of 5.9 at 10.7 eV.", "The onsets share the error of HSE06's gap. In our tests on crystals other than halides to which it gave 4 to 6 eV, HSE06 missed 14 measured band gaps by 0.4 eV on average, nearly always too narrow, and 28 edges of absorption by as much, either way.", "The remaining notes are on the crystal's structure and ground state.", "The magnetic order is undecided, since the lowest states are too close to rank with confidence."]}, "run_times": {"this_property": ["HSE06 single point with band energies (32 atoms, 12 k-points, bands at 5 k-points, spin-polarised): 3.1 min on 16 vCPUs (AMD EPYC).", "r²SCAN single point with independent-particle optics, 2 runs (32 atoms, 90 k-points, spin-polarised): 2.9 min (1 k-point for the optics, 173 empty bands) and 49 min (215 empty bands) on 16 vCPUs (AMD EPYC).", "Together these used 15 vCPU-hours."]}}